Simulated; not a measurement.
{"reaction": "[Ge(C₂O₄)(OH)₄]²⁻ + C₂H₂O₄ ⇌ [Ge(C₂O₄)₂(OH)₂]²⁻ + 2 H₂O", "what": "Exchange of hydroxide, oxide or water for C₂H₂O₄, to give Ge(IV) with 2 × oxalate, at a net charge of −2", "ligand": {"name": "oxalate", "as_a_neutral_molecule": "C₂H₂O₄", "SMILES_without_its_movable_protons,_and_with_its_donors_numbered": "[O-:1]C(=[O:2])C([O-:3])=[O:4]"}, "about": "An equilibrium in water at 25 °C and infinite dilution, of the sort that decides what wet etches, cleans and polishes dissolve and keep in solution. A complex here has one central atom, and is given in its lowest form found, with whatever number of bound waters that has. Ions and ligands are crossed to fill series, so many of these species would really precipitate, polymerise or react further, or form too slowly to be seen, and none of that is considered.", "series": ["Exchange of hydroxide, oxide or water for C₂H₂O₄, to give M(IV) with 2 × oxalate, at a net charge of −2", "Exchange of hydroxide, oxide or water for L, with a charge of 0, to give Ge(IV) with 2 × L, at a net charge of −2", "Exchange of hydroxide, oxide or water for C₂H₂O₄, to give Ge(IV) with n × oxalate, at a net charge of −2", "Exchange of hydroxide, oxide or water for C₂H₂O₄, to give Ge(IV) with 2 × oxalate, at a net charge of q"], "method": {"solvent": "There are two models of the water, both inside a continuum. The fuller one gives each solute 12 explicit outer waters, beyond any that are bound to its centre. The other has no outer waters. The continuum has no hydrogen bonds, and hydrates small or highly charged ions too weakly, so without outer waters a reaction that neutralises charge is often too favourable by many powers of ten.", "structures": "The learned potential OrbMol-v2, with a cheap continuum and corrections from DFT, searched the number of bound waters, the donors, the protons' places, the shape and the conformation. The lowest forms were then relaxed in B3LYP-D4 by PySCF, in C-PCM water with SMD's radii, with def2-SVP on H to F, def2-TZVP on heavier atoms (less the main groups' f functions), and diffuse functions on N, chalcogens and halogens. They were ranked by their free energy in ωB97M-V, the main method, less 8 kJ/mol for each bound water, which is our estimate of its gain from outer waters. The lowest was given outer waters, as were any close second and any likely form with one or two more bound waters, which may last only among outer ones. The lowest of those was then taken, by that method and the potential's vibrations, or by DFT's own where those were in doubt. It's used in every method. The model with no outer waters uses the form from which that cluster was begun, which needn't be its own lowest. Except under its clusters, a species is described below as it is with no outer waters.", "outer_waters": "The learned potential searched about 250 arrangements of the outer waters on that form, and B3LYP-D4 relaxed the whole of the likeliest cluster in which the solute keeps its protons and ligands. Its vibrations are from one-sided differences of DFT's forces, less the potential's estimate of their anharmonic error. A solute X has the chemical potential of X(H₂O)₁₂, less that of (H₂O)₁₂ at a twelfth of the liquid's concentration. One minimum so stands for the liquid's many arrangements. Bound waters may come off as it relaxes, which leaves more than 12 outer ones, and those further ones are subtracted at water's own chemical potential. The solute's conformation isn't searched again among the waters, so it may keep an inner hydrogen bond that they would really open. A free ligand, or an ion with only water's ligands, usually has the mean of two or three independent searches. Any CCSD(T) value with outer waters is ωB97M-V's, plus what CCSD(T) changes in the reaction without them, in which each proton is for this counted as H₃O⁺ less H₂O. There is none if a species has another form among the waters.", "free_energies": "All methods share the terms for nuclear motion: a rigid rotor with B3LYP-D4's unscaled harmonic vibrations, from differences of its forces, with Grimme's free-rotor entropy for modes under about 100 cm⁻¹. Small imaginary wavenumbers, which waters' nearly free turns often give, count as real. The terms include the spin's multiplicity and the symmetry number, which for a complex and its clusters is that of its donors on the nearest ideal polyhedron, halved if it's chiral and its ligand isn't. A linear complex has the whole molecule's, if that is larger. Other forms, conformers and orbital degeneracy aren't counted. Solutes are at 1 mol/L, and water is the pure liquid.", "energies": "Final energies are single points by PySCF, in the def2-TZVPD basis with density fitting, in SMD's continuum of water at 25 °C, with SMD18's radii for Br and I and at least 2 Å for each metal. Elements past Kr have def2's scalar-relativistic core potentials, and there is no other relativity, no spin–orbit coupling and no counterpoise correction. The second continuum is C-PCM, with 1.2 times the van der Waals radii (1.32 Å for H, and at least 2.4 Å for metals) and no surface tensions. The values in a vacuum are on the same structures. There most ions with two or more negative charges don't bind their last electrons, which only the basis holds in. CCSD(T) is a composite estimate of its basis limit in a vacuum, with ωB97M-V's solvation energy added: Hartree–Fock in quadruple zeta, MP2's correlation extrapolated from triple and quadruple zeta (both by PySCF), and Psi4's DLPNO-CCSD(T) less its local MP2 in triple zeta, with its normal cut-offs, but for a tight one on pairs and looser ones on triples. The bases are jun-cc-pV(n+d)Z for H, B to F and Al to Cl, cc-pwCVnZ for the d block, and aug-cc-pwCVnZ less its highest diffuse shell for the heavier p block, with core potentials from Cu on. The d block's outer cores and the heavier p block's d shells are correlated, and other cores are frozen. On 14 small reactions of ours, the local approximation was 0.014 eV (0.6% of their mean size) from canonical CCSD(T) on average, and at most 0.04 eV (3%), and bound every complex a little too weakly.", "water": "With outer waters, a water molecule's chemical potential is the step from (H₂O)₁₂ to (H₂O)₁₃, by the means of about 16 searches of each. Without them, it's that of one molecule in the continuum, at 55.34 mol/L.", "properties": "Charges, spins and Wiberg's bond orders are of ωB97M-V's orbitals in SMD, in intrinsic atomic orbitals that are built on the free atoms' Hartree–Fock orbitals. The frontier levels are that calculation's too, where the lowest empty one is often a diffuse state, and the dipole is about the centre of mass.", "tests": "Of 464 species that were searched again with twice the starts, 13 came out over 14 kJ/mol lower with outer waters, which is 2.5 powers of ten in a constant, and 13 as much higher. The largest fall was 25 kJ/mol. Of 925 searches of outer waters on ions that had several, 1 ended over 25 kJ/mol above their middle one, or the lower of two. Such a stray is left out, but wouldn't be noticed in a complex with a ligand, which nearly always has only one. In 189 reactions with no outer waters, ωB97M-V/def2-QZVPPD was 2.9 kJ/mol from the main method on average (4.2% of their free energies' mean size). In 189 reactions with no outer waters, ωB97M-V by Psi4 was 0.9 kJ/mol from the main method on average (1.3% of their free energies' mean size).", "runs": "The runs below include those on rival forms, whose warnings needn't apply to the forms that are used."}, "results": [{"model": "with 12 outer waters", "equation": "[Ge(C₂O₄)(OH)₄]²⁻ + C₂H₂O₄ ⇌ [Ge(C₂O₄)₂(OH)₂]²⁻ + 2 H₂O", "known_error": "We found too few measured constants of this sort to check it. As a rough guide, this is the check of our binding constants. Against 553 binding constants that were measured, or follow from measured constants, ωB97M-V's values with 12 outer waters were 2.5 powers of ten off on average (50% of their mean size), with a mean error of +1.8.", "scatter": "Independent searches of one solute's outer waters scatter by about 6 kJ/mol, which here is a standard deviation of about 1.5 in the value.", "log₁₀ K of exchange": {"ωB97M-V": 11.5, "PBE0-D3(BJ)": 12.2, "r²SCAN-D4": 10.4, "CCSD(T)": 12.4}, "agreement": "The 4 methods agree in sign, and span 2.0, or 17% of ωB97M-V's value. They share the structures and the model of the water, whose errors aren't in that spread."}, {"model": "with no outer waters", "equation": "[Ge(C₂O₄)(OH)₄]²⁻ + C₂H₂O₄ ⇌ [Ge(C₂O₄)₂(OH)₂]²⁻ + 2 H₂O", "known_error": "We found too few measured constants of this sort to check it. As a rough guide, this is the check of our binding constants. Against 553 binding constants that were measured, or follow from measured constants, ωB97M-V's values with no outer waters were 9.3 powers of ten off on average (185% of their mean size), with a mean error of +9.3.", "log₁₀ K of exchange": {"ωB97M-V": 17.0, "PBE0-D3(BJ)": 17.5, "r²SCAN-D4": 16.7, "LC-ωPBE-D3(BJ)": 18.1, "CCSD(T)": 17.8}, "agreement": "The 5 methods agree in sign, and span 1.4, or 8% of ωB97M-V's value. They share the structures and the model of the water, whose errors aren't in that spread.", "in_another_continuum": {"ωB97M-V in C-PCM": 19.7}}], "free_energy's_parts_kJ_per_mol": {"ωB97M-V energy in a vacuum": -181.1, "ωB97M-V SMD solvation": 94.1, "B3LYP-D4 nuclear motion, with spin and symmetry": -10.0, "total with no outer waters": -97.0, "ωB97M-V change to the model with outer waters": 31.3, "total with 12 outer waters": -65.6}, "species": [{"species": "[Ge(C₂O₄)(OH)₄]²⁻", "spin": "singlet", "coordination_number": 6, "shape": "octahedral", "opposite_each_other": ["OH and OH", "OH and carboxyl O of C₂O₄", "OH and carboxyl O of C₂O₄"], "bonds_to_the_centre": [{"donor": "carboxyl O of C₂O₄", "B3LYP-D4_lengths_Å": [2.044, 2.045], "ωB97M-V_bond_orders": [0.37, 0.37]}, {"donor": "OH", "B3LYP-D4_lengths_Å": [1.861, 1.861, 1.873, 1.873], "ωB97M-V_bond_orders": [0.61, 0.61, 0.61, 0.61]}], "ωB97M-V_charges_e": {"Ge": 1.67, "C₂O₄": -1.45, "OH, on average": -0.56}, "most_positive_proton": {"on": "O", "ωB97M-V_charge_e": 0.386, "B3LYP-D4_bond_length_Å": 0.968}, "ωB97M-V_levels_eV": {"highest filled": -9.848, "lowest empty": 0.848}, "ωB97M-V_dipole_D": 8.34, "ωB97M-V_SMD_solvation_energy_kJ_per_mol": -823.4, "CCSD_T1_diagnostic": 0.0161, "B3LYP-D4_zero_point_energy_kJ_per_mol": 209.9, "symmetry_number": 2, "searched": {"relaxations by the learned potential": 440, "constitutions ranked by DFT": 27, "forms that DFT began to relax": 11}, "its_clusters_with_outer_waters": [{"hydrogen_bonds_given_to_the_outer_waters": 3, "hydrogen_bonds_taken_from_them": 8, "ωB97M-V_charge_on_them_e": -0.46, "B3LYP-D4_bonds_to_the_centre_Å": {"carboxyl O of C₂O₄": [2.04, 2.046], "OH": [1.852, 1.86, 1.861, 1.876]}, "ωB97M-V_chemical_potential_less_that_with_no_outer_waters_kJ_per_mol": -14.2}]}, {"species": "C₂H₂O₄", "spin": "singlet", "the_ligands'_movable_protons_are_on": {"carboxyl O": 2}, "most_positive_proton": {"on": "O", "ωB97M-V_charge_e": 0.444, "B3LYP-D4_bond_length_Å": 0.978}, "ωB97M-V_most_negative_donor's_charge_e": -0.55, "ωB97M-V_levels_eV": {"highest filled": -10.83, "lowest empty": 0.26}, "ωB97M-V_dipole_D": 4.28, "ωB97M-V_SMD_solvation_energy_kJ_per_mol": -45.9, "CCSD_T1_diagnostic": 0.0162, "B3LYP-D4_zero_point_energy_kJ_per_mol": 126.8, "symmetry_number": 1, "searched": {"relaxations by the learned potential": 176, "constitutions ranked by DFT": 1, "forms that DFT began to relax": 4}, "its_clusters_with_outer_waters": [{"hydrogen_bonds_given_to_the_outer_waters": 2, "hydrogen_bonds_taken_from_them": 3, "ωB97M-V_charge_on_them_e": 0.19, "ωB97M-V_chemical_potential_less_that_with_no_outer_waters_kJ_per_mol": -1.9}, {"hydrogen_bonds_given_to_the_outer_waters": 2, "hydrogen_bonds_taken_from_them": 2, "ωB97M-V_charge_on_them_e": 0.16, "ωB97M-V_chemical_potential_less_that_with_no_outer_waters_kJ_per_mol": -6.9}, {"hydrogen_bonds_given_to_the_outer_waters": 2, "hydrogen_bonds_taken_from_them": 4, "ωB97M-V_charge_on_them_e": 0.23, "ωB97M-V_chemical_potential_less_that_with_no_outer_waters_kJ_per_mol": -8.8}]}, {"species": "[Ge(C₂O₄)₂(OH)₂]²⁻", "spin": "singlet", "coordination_number": 6, "shape": "octahedral", "opposite_each_other": ["OH and carboxyl O of C₂O₄", "OH and carboxyl O of C₂O₄", "carboxyl O of C₂O₄ and carboxyl O of C₂O₄"], "bonds_to_the_centre": [{"donor": "carboxyl O of C₂O₄", "B3LYP-D4_lengths_Å": [1.949, 1.95, 1.974, 1.99], "ωB97M-V_bond_orders": [0.45, 0.45, 0.43, 0.43]}, {"donor": "OH", "B3LYP-D4_lengths_Å": [1.821, 1.825], "ωB97M-V_bond_orders": [0.68, 0.68]}], "ωB97M-V_charges_e": {"Ge": 1.7, "C₂O₄, on average": -1.34, "OH, on average": -0.51}, "most_positive_proton": {"on": "O", "ωB97M-V_charge_e": 0.399, "B3LYP-D4_bond_length_Å": 0.969}, "ωB97M-V_levels_eV": {"highest filled": -10.137, "lowest empty": 0.845}, "ωB97M-V_dipole_D": 7.08, "ωB97M-V_SMD_solvation_energy_kJ_per_mol": -713.5, "CCSD_T1_diagnostic": 0.0168, "B3LYP-D4_zero_point_energy_kJ_per_mol": 213.0, "symmetry_number": 1.0, "searched": {"relaxations by the learned potential": 308, "constitutions ranked by DFT": 15, "forms that DFT began to relax": 8}, "B3LYP-D4_harmonic_wavenumbers_cm⁻¹": "45 62 68 90 149 182 194 213 229 247 257 264 275 279 294 309 327 354 357 484 486 566 572 600 603 613 627 794 797 849 849 907 915 916 938 1288 1301 1380 1402 1719 1721 1733 1746 3799 3802", "B3LYP-D4_atoms_Å": "Ge 0.000 0.000 0.000; O -0.867 -0.470 1.682; C -1.817 0.319 2.071; O -2.478 0.184 3.090; C -2.066 1.509 1.095; O -1.280 1.500 0.070; O -2.932 2.343 1.323; O 0.865 0.960 -1.459; C 1.759 1.835 -1.122; O 2.408 2.519 -1.899; C 1.955 1.953 0.420; O 1.194 1.156 1.094; O 2.766 2.738 0.894; O -1.161 -0.856 -1.112; O 1.181 -1.388 0.098; H -0.819 -1.735 -1.331; H 1.919 -1.179 0.691", "its_clusters_with_outer_waters": [{"hydrogen_bonds_given_to_the_outer_waters": 2, "hydrogen_bonds_taken_from_them": 10, "ωB97M-V_charge_on_them_e": -0.39, "B3LYP-D4_bonds_to_the_centre_Å": {"carboxyl O of C₂O₄": [1.925, 1.928, 1.976, 1.997], "OH": [1.822, 1.833]}, "ωB97M-V_chemical_potential_less_that_with_no_outer_waters_kJ_per_mol": -6.7}], "the_first_cluster's_B3LYP-D4_atoms_Å": "Ge 0.000 0.000 0.000; O -1.138 -0.196 1.544; C -1.970 0.762 1.768; O -2.715 0.820 2.742; C -1.940 1.874 0.680; O -1.067 1.646 -0.242; O -2.691 2.838 0.736; O 1.183 0.657 -1.369; C 2.079 1.519 -1.009; O 2.843 2.090 -1.773; C 2.095 1.783 0.523; O 1.169 1.140 1.151; O 2.916 2.531 1.039; O -1.117 -0.796 -1.216; O 0.930 -1.503 0.443; H -0.844 -1.725 -1.379; H 1.896 -1.332 0.590; O -1.149 0.573 -3.617; H -1.350 -0.085 -4.300; H -1.135 0.063 -2.771; O 3.542 -1.020 1.058; H 4.144 -1.750 0.851; H 3.390 -1.079 2.037; O -5.106 1.521 -0.552; H -4.586 0.680 -0.602; H -4.429 2.208 -0.433; O 1.216 1.966 -4.294; H 0.426 1.459 -4.002; H 1.806 1.977 -3.519; O 0.475 -2.562 3.004; H -0.122 -1.962 3.497; H 0.523 -2.188 2.095; O 2.835 -1.216 3.697; H 2.077 -1.822 3.524; H 2.378 -0.362 3.878; O 0.062 -3.385 -1.299; H 0.512 -2.859 -0.593; H -0.469 -4.042 -0.824; O -3.758 -0.867 -0.566; H -3.791 -1.199 0.344; H -2.792 -0.830 -0.785; O -1.054 -0.675 4.530; H -1.796 -0.248 4.052; H -1.371 -0.819 5.435; O -5.536 1.319 2.245; H -5.492 1.400 1.267; H -4.600 1.225 2.503; O 1.157 1.009 3.980; H 0.372 0.469 4.217; H 1.097 1.125 3.010; O 5.150 3.804 -0.100; H 4.351 3.345 0.239; H 5.560 4.189 0.689"}], "run_times": ["a search by a learned potential (OrbMol-v2, with a cheap continuum), with single points and forces by B3LYP-D4 in C-PCM water in PySCF, 3 runs (18 to 23 atoms): 217 to 579 s each on 16 vCPUs (AMD EPYC).", "relaxation of the likeliest forms by B3LYP-D4 in C-PCM water, in PySCF, 3 runs (15 to 20 atoms): 143 to 712 s each on 8 vCPUs (AMD EPYC, Intel Xeon).", "a search by a learned potential (OrbMol-v2, with a cheap continuum), with single points by B3LYP-D4 in C-PCM water in PySCF, 2 runs (3 to 8 atoms): 18 to 63 s each on 8 vCPUs (AMD EPYC).", "relaxation of the likeliest forms by B3LYP-D4 in C-PCM water, in PySCF, 2 runs (3 to 8 atoms): 17 to 76 s each on 4 vCPUs (AMD EPYC).", "vibrations by B3LYP-D4 in C-PCM water, in PySCF, 2 runs (3 to 8 atoms): 5 to 92 s each on 4 vCPUs (AMD EPYC).", "def2-TZVPD single points in PySCF, in four functionals in SMD water, and in ωB97M-V also in C-PCM and a vacuum, 9 runs (3 to 17 atoms): 11 to 1,149 s each on 4 vCPUs (AMD EPYC).", "vibrations by B3LYP-D4 in C-PCM water, in PySCF, 2 runs (15 to 17 atoms): 256 to 429 s each on 16 vCPUs (AMD EPYC, Intel Xeon).", "a search of outer waters by a learned potential (OrbMol-v2, with a cheap continuum), 5 runs (44 to 53 atoms): 677 to 1,088 s each on 32 vCPUs (AMD EPYC, Intel Xeon).", "relaxation with outer waters by B3LYP-D4 in C-PCM water, in PySCF, 5 runs (44 to 53 atoms): 292 to 1,753 s each on 16 vCPUs (AMD EPYC, Intel Xeon).", "vibrations with outer waters by B3LYP-D4 in C-PCM water, in PySCF, 8 runs (44 to 53 atoms): 1,257 to 2,383 s each on 32 vCPUs (AMD EPYC, Intel Xeon).", "def2-TZVPD single points in PySCF, in three functionals in SMD water, 2 runs (51 to 53 atoms): 682 to 1,143 s each on 32 vCPUs (AMD EPYC, Intel Xeon).", "def2-TZVPD single points in PySCF, in three functionals in SMD water, 3 runs (44 atoms): 649 to 722 s each on 16 vCPUs (AMD EPYC, Intel Xeon)."]}